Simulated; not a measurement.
{"formula": "Mg2InIrO6", "space_group": "R3", "property": "Mössbauer parameters", "of": {"nucleus": "193Ir"}, "method": {"name": "r²SCAN", "program": "dft", "known_error": "These runs use the DFT code's usual PAW data, as the ground state did."}, "notes": ["The hyperfine field rests on the calculated magnetic order, leaves out its orbital and dipolar parts, which can be as large, and isn't given as a value. It has hardly been tested at this nucleus, and may be several times off.", "Spin–orbit coupling is left out, which can move the gradients at and beside In and Ir. In our tests it moved some heavy elements' by next to nothing, and Bi's in Bi₂Se₃ by over half.", "The gradients are those of the magnetic state, whose order, uneven filling of the orbitals or slight distortion can give a site a gradient or an asymmetry that the structure's symmetry forbids.", "The gradient at Ir depends on how its open d shell is filled, which spin–orbit coupling, left out here, can change. In our tests on four salts of Fe with nearly degenerate d orbitals, the splittings were mostly 1.6 to 3 times too large.", "The remaining notes are on the crystal's structure and ground state.", "The magnetic orders were compared without spin–orbit coupling, which is strong on Ir, and can change which is lowest.", "r²SCAN can choose the wrong magnetic order, or give one to a crystal that really has none."], "caution": "The crystal's structure or ground state is in some doubt; see the notes after the results.", "structure": {"cell": {"a": 5.22, "c": 14.03}, "sites": [["Mg", "3a", 0, 0, 0], ["Mg", "3a", 0, 0, 0.4927], ["In", "3a", 0, 0, 0.209], ["Ir", "3a", 0, 0, 0.6963], ["O", "9b", 0.0121, 0.7154, 0.6049], ["O", "9b", 0.0256, 0.3394, 0.7658]], "relaxed_in": "r²SCAN", "starting_structure": "a calculated one from the Alexandria database"}, "values": {"sites": {"Ir": {"isomer_shift_mm_per_s": -0.17, "quadrupole_splitting_mm_per_s": 4.06, "Vzz_1e21_V_per_m2": 26.2, "asymmetry": 0.14, "Vzz_axis": "at 21° to its shortest bond (to O)", "contact_hyperfine_field_T": null}}}, "ground_state": {"method": "r²SCAN", "program": "dft", "energy_above_hull_meV_per_atom": 74, "magnetic_order": "antiferromagnetic"}, "notes_on_the_results": {"notes": ["The parameters are for atoms at rest. Velocities are for the γ ray of 73 keV. The splitting has the sign of eQVzz, for the ground level's tabulated quadrupole moment Q of +751 mb (Stone, IAEA, INDC(NDS)-0833, 2021).", "At Ir the calculation gives a contact hyperfine field of size 61.8 T.", "By Löwdin's projections in the DFT code, Ir's d orbitals hold 6.74 electrons, and dxy + dx²−y² − (dxz + dyz)/2 − dz² is +0.47, with z along the axis of Vzz. These counts move charge from anions to cations, so they compare only between sites with like neighbours, and to about 0.03 electron. A positive imbalance makes Vzz more positive, but uneven p orbitals, which aren't counted, often outweigh it.", "The isomer shift is against Ir metal, from the density at the nucleus by a straight line that is fitted to the measured shifts of 7 sites. So few sites make the known error itself unsure, and five of them are complex ions, which we calculated in salts of our own choice.", "The remaining notes are on the crystal's structure and ground state.", "In its magnetic order, a distortion strains the crystal by up to 0.8% and shifts atoms by up to 0.05 Å, which is averaged out in the structure that is given.", "Without a U, the gap in r²SCAN of a compound with moments on an open d shell can be several times too narrow.", "By the formula's charges, its Ir has four 5d electrons, and in an octahedron spin–orbit coupling usually leaves such an ion with no moment (J = 0). So the real crystal may well have no moments on Ir, and no order of them. In our tests K₂OsBr₆ and Ba₂YIrO₆ kept their moments even with the coupling, though both are really non-magnetic (Warzanowski et al., doi:10.1103/PhysRevB.108.125120, 2023; and Hammerath et al., arXiv:1707.06027, 2017)."]}, "run_times": {"this_property": ["r²SCAN single point with electric field gradients (20 atoms, 256 k-points, spin-polarised): 34 s on 16 vCPUs (Intel Xeon).", "r²SCAN single point (20 atoms, 256 k-points, spin-polarised): 54 s on 16 vCPUs (AMD EPYC).", "Together these used 23 vCPU-minutes."]}}